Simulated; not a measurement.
{"material": "monolayer arsenene on Mg(10-10)", "family": "contacts to monolayer semiconductors", "design": {"channel": "arsenene", "contact": "Mg", "face": "(10-10)"}, "system": "monolayer arsenene on Mg(10-10)", "channel": "arsenene", "contact": "Mg", "contact_structure": "hcp", "contact_face": "(10-10)", "method": "One unstrained sheet on a slab of the contact, relaxed in r²SCAN+rVV10 by our DFT code, with 0.1 eV of Gaussian smearing, from a structure that the learned potential PET-MAD had chosen and relaxed. The Fermi level and the electrostatic potential are from r²SCAN+rVV10 single points in our DFT code. The work of separation is from r²SCAN+rVV10 single points on the whole and its two parts, in our DFT code. The free sheet's HSE06 band edges, from our DFT code, with corrections for spin–orbit coupling and the k-mesh from r²SCAN+rVV10 in VASP 6.6.1 (our patched build), are placed by the electrostatic potential at the sheet's innermost atoms. The values are the cells' weighted mean. The sheet can shift the work function even of this contact's underside, so that is taken from a single point on each bare slab, with the contact's atoms left in place, in r²SCAN+rVV10 in our DFT code. The change in the vacuum level is counted from that bare underside too, so it includes any change that the sheet makes by moving the contact's top atoms.", "check_against_measurements": {"summary": "Against published spectra of 18 monolayers on clean conductors (such as those of Bruix et al.), hole barriers were 0.20 eV off (root mean square, and 0.64 at worst), and the change from one channel to another 0.13 eV off, while three monolayer transistors' electron barriers (Xing et al. and Liu et al.) were 0.16 to 0.63 eV under the calculated ones. The change from one contact to another is much less sure: in those spectra it was 0.23 eV off, no better than predicting no change (0.20), and in devices, mostly of thicker flakes that were calculated as one sheet, it was 0.34 eV off against 0.42, a gain that rests on one laboratory's series, with only 5 of 14 large calculated changes measured at half their size or more. One more measured contact gave no result, as its relaxation didn't settle. A later comparison, with one spectrum each of MoSSe, WSSe, PtTe₂, phosphorene, arsenene and PbI₂ (such as that of Sakano et al.), was worse: their hole barriers were 0.38 eV off (0.73 for phosphorene), and a change of channel 0.41 eV, against 0.73 for predicting none. Beyond those, only the dichalcogenides of Mo and W, PtSe₂, InSe and GaSe were compared. The other properties, the metallic compounds and most of the other contacts weren't.", "properties": {"electron barrier": {"bar": "missed, with an error of 0.23 eV in a change of contact in spectra, against 0.20 for predicting no change, though it met the bar in devices and, over all the spectra, for a change of channel", "least_change_taken_as_resolved": "0.45 eV"}, "hole barrier": {"bar": "missed, with an error of 0.23 eV in a change of contact in spectra, against 0.20 for predicting no change, though it met the bar in devices and, over all the spectra, for a change of channel", "least_change_taken_as_resolved": "0.45 eV"}}, "failed": {"a barrier's change between two contacts, against spectra": "an error in a change of 0.23 eV, against a bar of 0.40 and 0.20 for predicting no change, though it beat that against devices"}}, "limits": "This is an ideal, clean and static contact to an undoped sheet, unlike a metal that is evaporated straight onto one. The free sheet's edges are moved rigidly, which leaves out the contact's screening of the gap and the mixing of their states. Barriers read from transistors can be far lower. Only pure Fe, Co and Ni have spin, and no charge density wave is looked for, though a contact's free top layer can relax into one. A thin slab's work function and the change in its vacuum level swing with its thickness, and the sheet can settle differently on each slab. Here the two slabs' changes are 0.02 eV apart (0.6% of the work function).", "caution": "Some of these results are doubtful; see the notes after them.", "definitions": "The electron barrier is the sheet's conduction edge less the Fermi level, and the hole barrier the Fermi level less its valence edge. The spacing is between the two facing planes of atoms. The work of separation parts the two without letting either relax.", "free_sheet": {"structure": "buckled honeycomb", "lattice_A": [3.559, 3.559], "ionisation_energy_eV": 5.683, "electron_affinity_eV": 3.578}, "values": {"electron_barrier_eV": 0.493, "hole_barrier_eV": 1.611, "work_function_of_slab_underside_eV": 3.698, "vacuum_level_change_on_adding_sheet_eV": 0.41, "rigid_work_of_separation_J_per_m2": 0.545, "spacing_between_outer_planes_A": 2.64}, "cells": [{"contact_thickness": "8 planes", "contact_strains": [0.0367, -0.0287], "area_A2": 32.92, "weight": 0.5, "values": {"electron_barrier_eV": 0.515, "hole_barrier_eV": 1.59, "work_function_of_slab_underside_eV": 3.729, "vacuum_level_change_on_adding_sheet_eV": 0.399, "rigid_work_of_separation_J_per_m2": 0.515, "spacing_between_outer_planes_A": 2.668}, "largest_force_eV_per_A": 0.026, "structure_from_learned_potential": {"cell_A": [[0.0, 6.165, 0.0], [-5.339, -3.083, 0.0], [0.0, 0.0, 27.097]], "symbols": ["As", "As", "As", "As", "As", "As", "Mg", "Mg", "Mg", "Mg", "Mg", "Mg", "Mg", "Mg", "Mg", "Mg", "Mg", "Mg", "Mg", "Mg", "Mg", "Mg"], "positions_A": [[-4.196, 0.675, 18.588], [-2.41, 1.709, 19.964], [-0.549, 0.664, 18.712], [1.182, 1.76, 20.097], [-2.383, 3.842, 18.71], [-0.565, 4.791, 20.096], [-0.018, 0.04, 16.003], [-2.646, -1.572, 16.0], [-2.672, 1.544, 15.201], [0.002, 3.087, 15.231], [-4.004, -2.312, 13.305], [-1.335, -0.771, 13.305], [-1.335, 2.312, 12.447], [-4.004, 0.771, 12.447], [-2.67, -1.541, 10.54], [0.0, 0.0, 10.54], [0.0, 3.082, 9.708], [-2.67, 1.541, 9.708], [-1.335, -0.771, 7.741], [-4.004, -2.312, 7.741], [-4.004, 0.771, 7.0], [-1.335, 2.312, 7.0]]}, "structure_after_dft": {"cell_A": [[0.0, 6.165, 0.0], [-5.339, -3.083, 0.0], [0.0, 0.0, 27.097]], "symbols": ["As", "As", "As", "As", "As", "As", "Mg", "Mg", "Mg", "Mg", "Mg", "Mg", "Mg", "Mg", "Mg", "Mg", "Mg", "Mg", "Mg", "Mg", "Mg", "Mg"], "positions_A": [[-4.199, 0.673, 18.651], [-2.417, 1.7, 20.003], [-0.557, 0.659, 18.747], [1.184, 1.749, 20.127], [-2.388, 3.831, 18.749], [-0.575, 4.795, 20.128], [-0.023, 0.037, 16.048], [-2.652, -1.574, 16.047], [-2.672, 1.542, 15.167], [0.011, 3.092, 15.184], [-4.004, -2.312, 13.304], [-1.335, -0.771, 13.304], [-1.335, 2.312, 12.419], [-4.004, 0.771, 12.419], [-2.67, -1.541, 10.514], [0.0, 0.0, 10.514], [0.0, 3.082, 9.687], [-2.67, 1.541, 9.687], [-1.335, -0.771, 7.72], [-4.004, -2.312, 7.72], [-4.004, 0.771, 6.966], [-1.335, 2.312, 6.966]]}}, {"contact_thickness": "10 planes", "contact_strains": [0.0367, -0.0287], "area_A2": 32.92, "weight": 0.5, "values": {"electron_barrier_eV": 0.472, "hole_barrier_eV": 1.633, "work_function_of_slab_underside_eV": 3.666, "vacuum_level_change_on_adding_sheet_eV": 0.422, "rigid_work_of_separation_J_per_m2": 0.575, "spacing_between_outer_planes_A": 2.612}, "largest_force_eV_per_A": 0.017, "structure_from_learned_potential": {"cell_A": [[0.0, 6.165, 0.0], [-5.339, -3.083, 0.0], [0.0, 0.0, 29.878]], "symbols": ["As", "As", "As", "As", "As", "As", "Mg", "Mg", "Mg", "Mg", "Mg", "Mg", "Mg", "Mg", "Mg", "Mg", "Mg", "Mg", "Mg", "Mg", "Mg", "Mg", "Mg", "Mg", "Mg", "Mg"], "positions_A": [[-7.721, 0.752, 21.489], [-5.905, 1.701, 22.877], [-4.195, 0.666, 21.37], [-2.409, 1.701, 22.743], [-5.886, 3.738, 21.492], [-4.155, 4.834, 22.878], [-0.02, 0.041, 18.788], [-2.648, -1.573, 18.784], [-2.673, 1.545, 17.956], [0.001, 3.089, 17.995], [-4.004, -2.312, 16.091], [-1.335, -0.771, 16.091], [-1.335, 2.312, 15.196], [-4.004, 0.771, 15.196], [-2.67, -1.541, 13.333], [0.0, 0.0, 13.333], [0.0, 3.082, 12.441], [-2.67, 1.541, 12.441], [-1.335, -0.771, 10.558], [-4.004, -2.312, 10.558], [-4.004, 0.771, 9.705], [-1.335, 2.312, 9.705], [0.0, 0.0, 7.752], [-2.67, -1.541, 7.752], [-2.67, 1.541, 7.0], [0.0, 3.082, 7.0]]}, "structure_after_dft": {"cell_A": [[0.0, 6.165, 0.0], [-5.339, -3.083, 0.0], [0.0, 0.0, 29.878]], "symbols": ["As", "As", "As", "As", "As", "As", "Mg", "Mg", "Mg", "Mg", "Mg", "Mg", "Mg", "Mg", "Mg", "Mg", "Mg", "Mg", "Mg", "Mg", "Mg", "Mg", "Mg", "Mg", "Mg", "Mg"], "positions_A": [[-7.725, 0.742, 21.485], [-5.908, 1.704, 22.86], [-4.2, 0.666, 21.363], [-2.424, 1.69, 22.731], [-5.895, 3.738, 21.484], [-4.154, 4.832, 22.859], [-0.013, 0.029, 18.833], [-2.651, -1.566, 18.832], [-2.665, 1.544, 17.964], [0.014, 3.091, 17.992], [-4.004, -2.312, 16.097], [-1.335, -0.771, 16.097], [-1.335, 2.312, 15.192], [-4.004, 0.771, 15.192], [-2.67, -1.541, 13.32], [0.0, 0.0, 13.32], [0.0, 3.082, 12.448], [-2.67, 1.541, 12.448], [-1.335, -0.771, 10.545], [-4.004, -2.312, 10.545], [-4.004, 0.771, 9.717], [-1.335, 2.312, 9.717], [0.0, 0.0, 7.744], [-2.67, -1.541, 7.744], [-2.67, 1.541, 6.999], [0.0, 3.082, 6.999]]}}], "notes_on_the_results": {"notes": ["some of the sheet's atoms lie about a bond's length from the contact's, so mixed states may lie in its gap"]}, "run_times": ["starting structure from the learned potential PET-MAD, 2 runs (22 to 26 atoms): 21 to 30 s each on 16 vCPUs (AMD EPYC).", "r²SCAN+rVV10 relaxation in our DFT code, 2 runs (22 to 26 atoms): 32 to 102 s each on 16 vCPUs (AMD EPYC, Intel Xeon).", "r²SCAN+rVV10 single point in our DFT code, 2 runs (22 to 26 atoms): 36 to 120 s each on 16 vCPUs (AMD EPYC, Intel Xeon).", "r²SCAN+rVV10 single points on the whole and its two parts in our DFT code, 2 runs (22 to 26 atoms): 29 to 36 s each on 16 vCPUs (AMD EPYC).", "single point in r²SCAN+rVV10, in our DFT code, 2 runs (16 to 20 atoms): 27 to 54 s each on 8 vCPUs (AMD EPYC, Intel Xeon)."]}